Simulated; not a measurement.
{"material": "amorphous Ta₇₈Ti₂₂ oxide", "family": "optical oxide films and glasses", "design": {"base": "Ta", "second": "Ti", "second_percent": 22, "third": null, "third_percent": 0, "fourth": null, "fourth_percent": 0}, "nominal_atomic_percent": {"O": 70.5, "Ta": 23.01, "Ti": 6.49}, "method": "One cell of this glass, which learned potentials quenched from the melt and DFT then relaxed. One cell's values scatter about the glass's. Springs kept the hot anions from pairing. So fast a quench leaves more disorder than a real glass has, and the composition may really crystallise or unmix. VASP then calculated the cells in r²SCAN+rVV10 at one k-point, without spin. A cell counts as relaxed if no force is over 0.15 eV/Å. A learned potential proposes how the ions follow a strain or a field, and directions in which it slides are pinned. That can leave one cell's modulus a fifth too high. The moduli are Voigt's averages, an upper bound. Neighbours are counted within 1.32 times the cation's usual distance to its three nearest anions, and their means are over the cations. The mean bond length averages each kind of bond's median. The formation energy is from the elements' crystals and molecules, whose runs had their own cutoff and k-meshes, with no correction. The electrons' responses are plain r²SCAN's. The spectrum is of independent electrons on a finer mesh, with the empty bands raised by HSE06's shift. Tauc's line is fitted where α is 30,000 to 200,000 per cm, and no gap is given where it ends well below the cells' lowest transitions. The index is at 633 nm, from ε∞ in a finite field, with that spectrum's dispersion.", "check_against_measurements": {"summary": "Against measurements on dense films and bulk glasses of oxides and oxynitrides, this method's mean error, and its root-mean-square error in a change, were: density 1% low and 5% (45 cases); Young's modulus 18% low and 21% (29 cases); index 1% high and 3% (34 cases); dielectric constant κ 3% low and 37% (76 cases); Tauc gap 13% low and 23% (31 cases, and 1 with no value). Over amorphous materials of all sorts, they were 1% high and 2% for 50 bond lengths, and 1% high and 13% for 53 coordination numbers. No formation energy or thermal conductivity was compared.", "properties": {"density": {"bar": "met", "least_change_taken_as_resolved": "12%"}, "Young's modulus": {"bar": "missed, with an error in a change of 21% (23% among films), against a bar of 11% and 64% for predicting no change", "least_change_taken_as_resolved": "26%"}, "refractive index": {"bar": "missed, with an error in a change of 4.1% among films, against a bar of 3.5% and 19% for predicting no change", "least_change_taken_as_resolved": "7%"}, "dielectric constant κ": {"bar": "missed, with an error in a change of 37% (45% among films), against a bar of 15% and 90% for predicting no change", "least_change_taken_as_resolved": "57%"}, "Tauc gap": {"bar": "missed, with an error in a change of 23%, against a bar of 9% and 39% for predicting no change", "least_change_taken_as_resolved": "26%"}, "mean bond length": {"bar": "missed, with an error in a change of 2.7% among films, against a bar of 2% and 22% for predicting no change", "least_change_taken_as_resolved": "4%"}, "mean coordination number": {"bar": "missed, with an error in a change of 13% (15% among films), against a bar of 10% and 69% for predicting no change", "least_change_taken_as_resolved": "17%"}}}, "atoms_in_the_cell": {"O": 69, "Ta": 22, "Ti": 7}, "density_g_per_cm3": 6.103, "youngs_modulus_gpa": 74.134, "mean_coordination": 5.241, "mean_bond_length_angstrom": 1.925, "formation_energy_ev_per_atom": -3.064, "static_dielectric_constant": 16.091, "refractive_index": 2.048, "tauc_gap_ev": 4.552, "bulk_modulus_gpa": 54.374, "shear_modulus_gpa": 29.123, "electronic_dielectric_constant": 4.017, "hse06_gap_between_levels_at_gamma_ev": 4.338, "failures": [], "structure_from_the_learned_potential": {"cubic_cell_side_angstrom": 11.39, "positions_angstrom": {"O": [[6.165, 1.542, 3.299], [2.06, 3.576, 6.024], [5.181, 6.76, 8.091], [3.539, 2.452, 3.951], [11.245, 10.936, 3.078], [2.574, 0.187, 2.649], [4.691, 10.788, 4.118], [11.375, 2.155, 6.646], [8.554, 10.09, 0.451], [5.859, 4.324, 6.803], [3.322, 6.356, 6.152], [9.058, 0.836, 10.262], [0.131, 4.115, 4.327], [8.946, 0.771, 7.628], [8.955, 9.553, 9.088], [10.858, 8.741, 10.889], [0.043, 11.135, 9.378], [7.192, 9.174, 4.052], [4.513, 1.231, 1.196], [8.81, 8.308, 6.446], [9.532, 6.041, 8.671], [7.525, 7.797, 0.803], [1.522, 1.291, 0.087], [1.473, 3.095, 2.382], [6.354, 11.201, 10.978], [5.659, 7.843, 5.359], [6.247, 3.0, 0.332], [8.364, 3.276, 7.558], [2.104, 7.847, 9.681], [9.642, 8.441, 2.284], [10.807, 11.088, 0.709], [8.408, 0.08, 2.744], [1.779, 8.591, 6.17], [7.637, 3.351, 4.622], [4.496, 4.6, 1.652], [9.474, 5.086, 5.774], [2.012, 10.265, 11.157], [0.23, 5.97, 10.269], [1.886, 6.819, 0.581], [8.579, 6.724, 3.892], [5.355, 7.391, 2.583], [5.699, 9.858, 1.935], [6.485, 1.698, 9.217], [6.388, 5.308, 10.799], [2.485, 5.524, 3.827], [1.905, 1.976, 8.742], [4.332, 2.967, 10.146], [10.328, 5.721, 2.385], [5.474, 8.534, 10.65], [0.334, 6.95, 4.681], [8.546, 3.506, 10.244], [10.966, 3.735, 8.654], [5.298, 5.299, 4.451], [11.189, 10.633, 6.344], [11.074, 3.604, 11.378], [11.106, 8.314, 8.085], [2.463, 4.282, 11.256], [7.289, 5.338, 2.048], [7.248, 6.244, 6.26], [9.038, 5.61, 0.189], [2.018, 4.91, 8.523], [2.184, 10.498, 8.237], [3.372, 8.37, 3.939], [3.883, 0.38, 9.925], [1.244, 9.168, 1.798], [4.126, 5.988, 10.343], [7.536, 7.463, 9.136], [8.44, 2.892, 1.874], [9.301, 1.347, 4.749]], "Ta": [[2.274, 7.272, 4.912], [9.27, 7.864, 8.211], [4.264, 0.966, 3.065], [5.923, 6.906, 9.804], [5.216, 6.039, 6.296], [7.749, 4.324, 6.187], [5.211, 1.363, 10.798], [6.651, 9.536, 0.407], [10.208, 0.832, 6.281], [8.242, 1.994, 9.031], [9.946, 10.529, 10.354], [1.248, 8.478, 11.371], [5.271, 8.998, 3.706], [10.206, 4.825, 10.074], [10.48, 5.649, 4.257], [7.969, 1.873, 3.351], [9.745, 10.321, 2.148], [2.045, 3.761, 4.084], [1.222, 3.366, 7.75], [1.995, 0.268, 9.744], [8.741, 6.736, 1.801], [2.183, 6.001, 10.161]], "Ti": [[5.513, 5.62, 2.719], [4.642, 4.356, 11.222], [1.273, 3.068, 0.577], [0.884, 9.541, 7.387], [7.678, 4.048, 0.526], [7.666, 7.784, 5.127], [1.208, 10.968, 1.666]]}}, "structure_relaxed_by_dft": {"cubic_cell_side_angstrom": 11.383, "positions_angstrom": {"O": [[6.16, 1.604, 3.33], [2.05, 3.595, 6.018], [5.187, 6.735, 8.108], [3.52, 2.445, 3.951], [11.204, 10.941, 3.105], [2.584, 0.166, 2.647], [4.715, 10.794, 4.137], [11.373, 2.131, 6.646], [8.543, 10.065, 0.457], [5.897, 4.329, 6.789], [3.34, 6.389, 6.122], [9.03, 0.84, 10.284], [0.113, 4.118, 4.318], [8.951, 0.749, 7.632], [8.95, 9.551, 9.066], [10.818, 8.72, 10.885], [0.026, 11.159, 9.405], [7.217, 9.198, 4.057], [4.526, 1.225, 1.199], [8.836, 8.352, 6.419], [9.51, 6.03, 8.655], [7.5, 7.751, 0.718], [1.513, 1.294, 0.088], [1.45, 3.062, 2.382], [6.365, 11.187, 10.972], [5.678, 7.858, 5.358], [6.268, 2.956, 0.318], [8.383, 3.266, 7.532], [2.107, 7.847, 9.724], [9.574, 8.435, 2.294], [10.792, 11.064, 0.731], [8.364, 0.118, 2.702], [1.8, 8.601, 6.13], [7.73, 3.45, 4.568], [4.511, 4.581, 1.655], [9.514, 5.181, 5.826], [1.968, 10.245, 11.193], [0.219, 5.99, 10.242], [1.866, 6.784, 0.615], [8.535, 6.699, 3.881], [5.413, 7.377, 2.592], [5.682, 9.845, 1.928], [6.479, 1.681, 9.186], [6.389, 5.281, 10.795], [2.496, 5.52, 3.801], [1.888, 1.95, 8.752], [4.328, 2.963, 10.138], [10.314, 5.747, 2.366], [5.427, 8.551, 10.628], [0.342, 6.964, 4.653], [8.547, 3.505, 10.222], [10.952, 3.725, 8.648], [5.323, 5.305, 4.456], [11.166, 10.598, 6.323], [11.064, 3.616, 11.372], [11.115, 8.287, 8.072], [2.46, 4.272, 11.261], [7.293, 5.31, 2.027], [7.259, 6.278, 6.289], [9.032, 5.6, 0.174], [2.01, 4.893, 8.544], [2.156, 10.453, 8.258], [3.398, 8.373, 3.892], [3.875, 0.367, 9.939], [1.199, 9.131, 1.841], [4.13, 5.993, 10.363], [7.533, 7.469, 9.123], [8.481, 2.906, 1.845], [9.266, 1.33, 4.736]], "Ta": [[2.288, 7.277, 4.864], [9.265, 7.863, 8.189], [4.27, 0.969, 3.07], [5.93, 6.905, 9.826], [5.236, 6.049, 6.304], [7.79, 4.361, 6.185], [5.227, 1.356, 10.788], [6.637, 9.506, 0.392], [10.195, 0.813, 6.263], [8.244, 1.983, 9.015], [9.921, 10.522, 10.359], [1.215, 8.447, 0.007], [5.293, 9.007, 3.702], [10.187, 4.828, 10.058], [10.471, 5.668, 4.253], [7.971, 1.913, 3.341], [9.699, 10.319, 2.161], [2.03, 3.76, 4.078], [1.213, 3.348, 7.75], [1.981, 0.255, 9.76], [8.719, 6.724, 1.797], [2.175, 5.983, 10.18]], "Ti": [[5.536, 5.604, 2.724], [4.647, 4.352, 11.216], [1.261, 3.058, 0.58], [0.886, 9.52, 7.352], [7.689, 4.029, 0.517], [7.677, 7.8, 5.127], [1.186, 10.935, 1.704]]}}, "run_times": ["melt and quench on the learned potential PET-MAD-S 1.6 (with VASP's single points, to correct its pressure), 6 runs (98 to 102 atoms): 6,403 to 8,460 s each on 4 vCPUs (AMD EPYC).", "r²SCAN+rVV10 relaxation in VASP, 6 runs (98 to 102 atoms): 501 to 2,742 s each on 16 vCPUs (AMD EPYC, Intel Xeon).", "r²SCAN response to a field in VASP, 4 runs (98 to 102 atoms): 2,370 to 4,110 s each on 16 vCPUs (AMD EPYC).", "r²SCAN+rVV10 force constants in VASP, 4 runs (98 to 102 atoms): 548 to 1,219 s each on 16 vCPUs (AMD EPYC, Intel Xeon).", "r²SCAN+rVV10 elastic constants in VASP, 6 runs (98 to 102 atoms): 1,001 to 1,801 s each on 16 vCPUs (AMD EPYC, Intel Xeon).", "HSE06 levels in VASP, 4 runs (98 to 102 atoms): 309 to 574 s each on 16 vCPUs (AMD EPYC).", "r²SCAN optical spectrum in VASP, 4 runs (98 to 102 atoms): 766 to 1,005 s each on 16 vCPUs (AMD EPYC)."]}